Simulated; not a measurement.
{"formula": "LiMgVO4", "space_group": "Cmcm", "property": "electronic permittivity and Born charges", "method": {"name": "HSE06 perturbation theory, with the ions held, on the structure from r²SCAN", "program": "dft", "known_error": "In our tests of HSE06 on 19 crystals without moments, the electronic permittivity was typically 2% from the measured one, and at worst 35% too low."}, "notes": ["The indices and the reflectance, at normal incidence, hold well below the gap and above the vibrations, and the polarisability is by Clausius and Mossotti's relation. A single permittivity is a mean over directions, and the single index and the reflectance follow from the mean electronic permittivity. The principal indices are listed lowest first, and the birefringence is their spread.", "Tensors have x along a and y in the plane of a and b, and a Born tensor is that of the atom at its site's listed position, with a row for each direction of the field. An element's sites are numbered in the structure's order.", "The structure's stability wasn't tested in HSE06.", "The remaining notes are on the crystal's structure and ground state.", "In a chromate or an alkali metal's vanadate, the gap in r²SCAN can be too wide, as four were by 15 to 23% in our tests."], "values": {"electronic_permittivity": 3.31, "refractive_index": 1.82, "principal_refractive_indices": [1.807, 1.817, 1.832], "birefringence": 0.025, "reflectance_below_the_gap": 0.084, "electronic_polarisability_Å3_per_formula_unit": 7.78, "electronic_permittivity_tensor": [[3.27, 0, 0], [0, 3.36, 0], [0, 0, 3.3]], "born_charges_e": [{"site": "Li", "mean": 1.09, "tensor": [[0.86, 0, 0], [0, 1.1, 0], [0, 0, 1.32]]}, {"site": "Mg", "mean": 2.5, "tensor": [[2.84, 0, 0], [0, 2.56, 0.74], [0, -0.58, 2.1]]}, {"site": "V", "mean": 3.52, "tensor": [[3.28, 0, 0], [0, 3.64, 0], [0, 0, 3.64]]}, {"site": "O1", "mean": -1.71, "tensor": [[-0.96, 0, 0], [0, -1.81, -0.8], [0, -1.06, -2.36]]}, {"site": "O2", "mean": -1.85, "tensor": [[-2.53, 0.93, 0], [0.89, -1.84, 0], [0, 0, -1.17]]}]}, "structure": {"cell": {"a": 5.624, "b": 8.571, "c": 6.216}, "sites": [["Li", "4c", 0, 0.3376, 0.25], ["Mg", "4a", 0, 0, 0], ["V", "4c", 0, 0.6455, 0.25], ["O", "8f", 0, 0.241, 0.5298], ["O", "8g", 0.2448, 0.5199, 0.25]], "relaxed_in": "r²SCAN", "starting_structure": "a measured one from the Crystallography Open Database"}, "ground_state": {"method": "r²SCAN", "program": "dft", "energy_above_hull_meV_per_atom": 0, "magnetic_order": "none"}, "run_times": {"this_property": ["HSE06 single point (14 atoms, 16 k-points): 6 s on 16 vCPUs (AMD EPYC).", "HSE06 DFPT permittivity and Born charges with their ground state (14 atoms, 16 k-points, further k-points of its own for the field's response): 36 s on 16 vCPUs (Intel Xeon).", "Together these used 11 vCPU-minutes."]}}